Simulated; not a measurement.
{"formula": "Cs2Zn3Se4", "space_group": "Ibam", "property": "spin–orbit splittings at the band edges", "method": {"name": "r²SCAN with spin–orbit coupling", "program": "dft", "known_error": "In our tests on 11 semiconductors with no atom heavier than tellurium, r²SCAN's split-off energies were typically 5% under the measured ones (in Carrier and Wei, arXiv:cond-mat/0403409), while its gaps are usually too narrow, and its spin splittings have had only one test against measurement (Sakano et al., arXiv:1205.3005)."}, "notes": ["The bands, and so the gap, were made self-consistent with spin–orbit coupling, with no atom moved.", "The crystal has an inversion, which with time reversal keeps every level twofold, so no band's spins are split.", "The remaining notes are on the crystal's structure and ground state.", "The gap in r²SCAN+rVV10 is typically 20 to 30% too narrow, by our tests."], "structure": {"cell": {"a": 6, "b": 11.759, "c": 14.313}, "sites": [["Cs", "8j", 0.2314, 0.3795, 0], ["Zn", "4a", 0, 0, 0.25], ["Zn", "8g", 0, 0.2714, 0.25], ["Se", "16k", 0.2237, 0.1318, 0.1528]], "relaxed_in": "r²SCAN+rVV10", "starting_structure": "a guess, made by putting other elements into another crystal's structure, and relaxing or resizing it with learned potentials"}, "values": {"r²SCAN_gap_without_the_coupling_eV": 2.95, "r²SCAN_gap_with_the_coupling_eV": 2.83, "valence_top_at": "Γ", "conduction_bottom_at": "Γ", "valence_split_off_energy_eV": 0.38, "valence_spin_splitting_meV": 0, "valence_spin_splitting_coefficient_α_eV_Å": 0, "conduction_spin_splitting_meV": 0, "conduction_spin_splitting_coefficient_α_eV_Å": 0}, "ground_state": {"method": "r²SCAN+rVV10", "program": "dft", "energy_above_hull_meV_per_atom": 0, "magnetic_order": "none"}, "notes_on_the_results": {"notes": ["Without the coupling, the valence edge at Γ has three levels within 24 meV. With it, the second pair of levels there lies 17 meV lower than the first, and the third 390 meV lower. That fits one threefold level which the crystal field has split, with a split-off energy of 381 meV, though the levels' orbitals weren't examined.", "Without the coupling, the conduction edge isn't a threefold level that lies clear of the other bands, so it gets no split-off energy."]}, "run_times": {"this_property": ["r²SCAN single point, 2 runs (18 atoms): 24 s (24 k-points) and 58 s (80 k-points) on 4 vCPUs (Intel Xeon).", "r²SCAN single point with band energies (18 atoms, 24 k-points, bands at 58 k-points): 28 s on 16 vCPUs (Intel Xeon).", "r²SCAN single point with band energies (18 atoms, 24 k-points, bands at 4 k-points): 30 s on 4 vCPUs (Intel Xeon).", "r²SCAN+SOC single point with band energies (18 atoms, 24 k-points, with a search for the band edges over many further k-points): 40 s on 16 vCPUs (Intel Xeon).", "Together these used 26 vCPU-minutes."]}}